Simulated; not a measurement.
{"formula": "Mn2Ni3Zn", "space_group": "P4/mmm", "property": "magnetic moments under pressure", "method": {"name": "r²SCAN, from cells of slightly less and more volume with the shape and atoms relaxed, at 0 K", "program": "dft", "known_error": "In our tests of r²SCAN on three strongly magnetic metals, the net moment's fall with pressure was within 12% of the measured one in two of them, but three times too small in YFe₂, and in 29 crystals whose d ln m/d ln V was 1 or more, another meta-GGA found no magnetic order in half, and typically differed by a factor of two in the rest."}, "notes": ["r²SCAN can give V, Cr or Mn moments that are too large, or that the real metal lacks, and may then make it far too soft. In one test, on ten metals in which a third or more of the atoms were of those elements and had at least 1 μB, three bulk moduli were 24 to 43% below the measured ones, and the rest within 18%.", "The remaining notes are on the crystal's structure and ground state.", "r²SCAN can give a metal moments that are too large, or that the real one lacks, and can choose the wrong order.", "r²SCAN's large moments on Mn made several metals' volumes over 5% too large in our tests."], "structure": {"cell": {"a": 2.915, "c": 8.559}, "sites": [["Mn", "2g", 0, 0, 0.1708], ["Ni", "1c", 0.5, 0.5, 0], ["Ni", "2h", 0.5, 0.5, 0.3364], ["Zn", "1b", 0, 0, 0.5]], "relaxed_in": "r²SCAN", "starting_structure": "a calculated one from the Alexandria database"}, "values": {"log_moment_slope_with_log_volume": 0.42, "hydrostatic_bulk_modulus_GPa": 156}, "ground_state": {"method": "r²SCAN", "program": "dft", "energy_above_hull_meV_per_atom": 10, "magnetic_order": "ferromagnetic"}, "notes_on_the_results": {"notes": ["With 2% less and more volume (steps of 0.02 in ln V), and the shape and atoms relaxed, in the same magnetic order, the pressure changes by +3.26 and −2.99 GPa, which is a bulk modulus of 156 GPa. Each 1% of volume changes a by 0.31% and c by 0.38%.", "The integral of the spin density's size, which is 1.78 μB per atom, changes by −0.88% when squeezed and by +0.80% when stretched, so d ln m/d ln V is 0.42. The net moment changes by −0.071 and +0.060 μB per formula unit."]}, "run_times": {"this_property": ["r²SCAN relaxation in a fixed cell, 5 runs (6 atoms, 1,152 k-points, spin-polarised): from 7 s (1 step) to 28 s (3 steps) on 16 vCPUs, summing to 66 s."]}}